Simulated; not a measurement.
{"formula": "Hf2Au", "space_group": "I4/mmm", "property": "relaxed structure and ground state", "method": {"name": "PBE0", "program": "dft", "in_general": "The crystal is relaxed with density functional theory in a plane-wave PAW code, using PBE0, a hybrid functional with a quarter of exact exchange, with spin. DFT starts from a learned potential's guess (PET-MAD or PET-OMat) where that lies near the starting structure, and from the starting structure too where the guess goes far. A few collinear magnetic orders are tried wherever a moment survives, and the relaxation keeps the starting symmetry unless such an order lowers it. All this is at 0 K, for perfectly ordered crystals, without zero-point energy, spin–orbit coupling, a Hubbard U or long-range dispersion forces. Here r²SCAN relaxes each crystal first and searches its magnetic orders. PBE0 then relaxes it again on a coarser k-mesh, and its energy is corrected to the usual mesh by the change that r²SCAN shows between the two. In HSE06, where we tested it, that leaves an error of about 2 meV per atom in an insulator, and up to 20 in a metal. Where both functionals give a crystal no moments and a gap of over 0.15 eV, and r²SCAN shows that the coarser mesh displaces its structure, that is corrected in the same way."}, "notes": ["PBE0 began from r²SCAN's result, and ran on a coarser k-mesh. Its energy is corrected to the usual mesh by the change that r²SCAN shows between the two, which in a metal leaves it uncertain by 5 to 20 meV per atom."], "structure": {"cell": {"a": 3.239, "c": 11.741}, "sites": [["Hf", "4e", 0, 0, 0.3374], ["Au", "2a", 0, 0, 0]], "relaxed_in": "PBE0", "starting_structure": "a measured one from the Crystallography Open Database", "before_relaxation": {"space_group": "I4/mmm", "cell": {"a": 3.231, "c": 11.606}, "sites": [["Hf", "4e", 0, 0, 0.34], ["Au", "2a", 0, 0, 0]]}}, "values": {"volume_Å3_per_atom": 20.52, "density_g_per_cm3": 14.94, "formation_energy_eV_per_atom": -0.452, "band_gap_eV": 0.0, "magnetic_order": "none"}, "measured": ["Measured at an unlisted temperature: a = 3.231 Å and c = 11.606 Å (Transactions of the Metallurgical Society of AIME 224, 195, 1962; COD 1510176). The relaxed volume is 1.7% larger. In the measured cell, the relaxed fractional coordinates put every atom within 0.03 Å of its measured place."], "notes_on_the_results": {"notes": ["Relaxed Hf₂Au: space group I4/mmm, 3 atoms in the primitive cell, 20.52 Å³ per atom, 14.94 g/cm³", "Neighbours: Hf has 4 Au at 2.98 Å and 8 Hf (4 at 3.08 and 4 at 3.24 Å) [cuboctahedron]. Au has 8 Hf at 2.98 Å and 4 Au at 3.24 Å [cuboctahedron].", "Formation energy: −0.452 eV per atom, from hcp Hf (space group P6_3/mmc) and fcc Au (space group Fm-3m).", "Magnetism: no moments. No lower state with moments came from a search in r²SCAN.", "r²SCAN had relaxed the crystal to 20.30 Å³ per atom.", "Band gap (PBE0): none, so it is a metal."]}, "run_times": {"this_calculation": ["r²SCAN single point, 6 runs (3 atoms): from 4 s (512 k-points) to 8 s (3,456 k-points) on 4 vCPUs (AMD EPYC), summing to 36 s.", "r²SCAN relaxation (3 atoms, 800 k-points, 5 steps): 8 s on 4 vCPUs (AMD EPYC).", "r²SCAN relaxation (3 atoms, 3,456 k-points, 4 steps): 9 s on 16 vCPUs (AMD EPYC).", "PBE0 relaxation (3 atoms, 512 k-points, 5 steps): 5.1 h on 16 vCPUs (Intel Xeon).", "Together these used 81 vCPU-hours."]}}